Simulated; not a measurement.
{"formula": "Rb2BrF", "space_group": "P4/nmm", "property": "refractive index and optical absorption", "method": {"name": "r²SCAN+rVV10 by independent particles, moved to HSE06's gap, without excitons, local fields, phonons or spin–orbit coupling", "program": "dft", "known_error": "In our tests on 54 crystals with direct gaps over 1.2 eV, it missed the refractive index measured below the gap by 3% on average, while Abbe numbers were about a quarter too high, and absorption near the edge was often only half the measured."}, "notes": ["The onsets rest on HSE06's gap, which is too narrow in such halides, and leave out excitons, which lower a real edge and so take back part of that error. In our tests on five, that gap lay from 1.5 eV under the measured edge of absorption to 0.3 above it.", "The remaining notes are on the crystal's structure and ground state.", "The gap of a halide in r²SCAN+rVV10 is typically 25 to 35% too narrow, by our tests."], "caution": "Some of these results are doubtful; see the notes after them.", "structure": {"origin_choice": 2, "cell": {"a": 5.043, "c": 9.942}, "sites": [["Rb", "2a", 0.75, 0.25, 0], ["Rb", "2c", 0.25, 0.25, 0.3504], ["Br", "2c", 0.25, 0.25, 0.698], ["F", "2c", 0.25, 0.25, 0.092]], "relaxed_in": "r²SCAN+rVV10", "starting_structure": "a calculated one from the Alexandria database"}, "values": {"refractive_index_at_long_wavelengths": 1.55, "electronic_permittivity": 2.4, "refractive_index_at_589_nm": 1.57, "refractive_index_at_589_nm_by_polarisation": {"across c": 1.57, "along c": 1.56}, "birefringence_at_long_wavelengths": 0.006, "birefringence_at_589_nm": 0.007, "abbe_number": 43, "onset_of_direct_absorption_at_1_per_μm_eV": 5.58, "onset_above_band_gap_eV": 0.01, "onset_of_direct_absorption_at_10_per_μm_eV": 6.11, "direct_absorption_at_589_nm_per_μm": 0, "efficiency_of_an_ideal_solar_cell_0.5_μm_thick_by_direct_absorption_percent": 0.0}, "ground_state": {"method": "r²SCAN+rVV10", "program": "dft", "energy_above_hull_meV_per_atom": 30, "magnetic_order": "none"}, "notes_on_the_results": {"notes": ["Every transition is moved up by 0.70 eV, which makes the least direct gap 5.57 eV, as in HSE06. That is also its band gap.", "The transition across r²SCAN+rVV10's least direct gap, at Γ, is allowed: its Kane energy 2|p|²/m is 5.42 eV, as a mean over polarisations (6.0 across c and 4.3 along c). That is summed over the 5 transitions within about 0.03 eV of the lowest.", "The polarisations' onsets lie close together: their spread, from where one reaches 1 per μm to where all do, is 0.01 eV.", "Up to 13 eV, the mean ε₂, smoothed by 0.1 eV, has peaks of 2.9 at 7.6 eV, 2.6 at 8.7 eV, 2.8 at 10.0 eV and 1.3 at 12.1 eV.", "Spin–orbit coupling, which is left out, narrows the least direct gap by 0.16 eV, and may move the onsets by as much."]}, "run_times": {"this_property": ["HSE06 single point with band energies (8 atoms, 18 k-points, bands at 4 k-points): 22 s on 16 vCPUs (Intel Xeon).", "r²SCAN+rVV10 single point with independent-particle optics (8 atoms, 64 k-points, 77 bands, k·p interpolation between the k-points): 25 s on 4 vCPUs (Intel Xeon).", "r²SCAN+rVV10 single point with independent-particle optics (8 atoms, 64 k-points, 1 k-point for the optics, 25 empty bands): 17 s on 4 vCPUs (Intel Xeon).", "Together these used 8.7 vCPU-minutes."]}}